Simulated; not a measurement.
{"formula": "Ir2Al8Si", "space_group": "C2/m", "property": "Mössbauer parameters", "of": {"nucleus": "193Ir"}, "method": {"name": "r²SCAN", "program": "dft", "known_error": "These runs use's own PAW data, which differ from the ground state's."}, "notes": ["Spin–orbit coupling is left out, which can move the gradients at and beside Ir. In our tests it moved some heavy elements' by next to nothing, and Bi's in Bi₂Se₃ by over half."], "values": {"sites": {"Ir": {"isomer_shift_mm_per_s": 0.56, "quadrupole_splitting_mm_per_s": -1.23, "Vzz_1e21_V_per_m2": -7.52, "asymmetry": 0.59, "Vzz_axis": "along b"}}}, "structure": {"cell": {"a": 6.921, "b": 14.112, "c": 4.681, "beta": 132.64}, "sites": [["Ir", "4g", 0, 0.3426, 0], ["Al", "4h", 0, 0.1006, 0.5], ["Al", "4i", 0.4398, 0, 0.1896], ["Al", "8j", 0.2476, 0.3159, 0.7442], ["Si", "2a", 0, 0, 0]], "relaxed_in": "r²SCAN", "starting_structure": "a calculated one from the Alexandria database"}, "ground_state": {"method": "r²SCAN", "program": "dft", "energy_above_hull_meV_per_atom": 54, "magnetic_order": "none"}, "notes_on_the_results": {"notes": ["The parameters are for atoms at rest. Velocities are for the γ ray of 73 keV. The splitting has the sign of eQVzz, for the ground level's tabulated quadrupole moment Q of +751 mb (Stone, IAEA, INDC(NDS)-0833, 2021).", "By Löwdin's projections in the DFT code, Ir's d orbitals hold 8.16 electrons, and dxy + dx²−y² − (dxz + dyz)/2 − dz² is −0.02, with z along the axis of Vzz. These counts move charge from anions to cations, so they compare only between sites with like neighbours, and to about 0.03 electron. A positive imbalance makes Vzz more positive, but uneven p orbitals, which aren't counted, often outweigh it.", "The isomer shift is against Ir metal, from the density at the nucleus by a straight line that is fitted to the measured shifts of 7 sites. So few sites make the known error itself unsure, and five of them are complex ions, which we calculated in salts of our own choice."]}, "run_times": {"this_property": ["r²SCAN single point with electric field gradients (11 atoms, 1,080 k-points): 34 s on 4 vCPUs (Intel Xeon).", "r²SCAN single point with electric field gradients on a coarser k-mesh as a check (11 atoms, 540 k-points): 39 s on 4 vCPUs (Intel Xeon).", "r²SCAN single point (11 atoms, 540 k-points): 10 s on 16 vCPUs (AMD EPYC).", "Together these used 7.5 vCPU-minutes."]}}